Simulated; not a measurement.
{"formula": "Cu2HgSiTe4", "space_group": "I-42m", "property": "point defect", "of": {"defect": "Te vacancy"}, "method": {"name": "HSE06 supercell at one k-point, with the atoms relaxed from where r²SCAN+rVV10 left them after a search in PBEsol, and corrected for its size, with r²SCAN+rVV10's changes of energy in a larger supercell of 128 atoms", "program": "VASP 6.6.1, with our DFT code for the band gap and the permittivities, and pydefect 0.10.1 for the correction", "known_error": "Seven anion vacancies' levels were 0.5 eV from measured ones on average; those tests had no larger supercell and no relaxation in the hybrid."}, "notes": ["Charges from +2 to −2 were calculated, in a supercell of 48 atoms whose images lie 11.3 Å apart. There, at one mean-value k-point, away from Γ, VASP relaxed twelve defect structures with PBEsol, and then, with r²SCAN+rVV10, the best at each charge that the defect held. A relaxation stops, often at its first step in the second functional, once it is predicted to gain under 4 meV more in the first or 8 meV in the second, and that gain is counted. One that runs out of steps may have up to 50 meV left. The size correction (after Kumagai and Oba) uses a static permittivity of 13.5 to 16.0 by axis, from our DFT code's perturbation theory with r²SCAN. That functional gives this crystal a direct gap of only 0.36 eV, so the permittivity is a rough one, from a coarse k-mesh that avoids the points of high symmetry.", "The remaining notes are on the crystal's structure and ground state.", "The ground state's two gaps alone don't show whether spin–orbit coupling has inverted the bands.", "r²SCAN+rVV10 puts Cu's and Ag's filled d levels too high, so such a compound's gap is typically 0.6 to 1.1 eV too narrow, and can close.", "With spin–orbit coupling a gap in r²SCAN+rVV10 is usually too narrow, unless the bands are inverted, so it needn't be nearer the real one than the gap without."], "caution": "Some of these results are doubtful; see the notes after them.", "structure": {"cell": {"a": 6.116, "c": 11.78}, "sites": [["Cu", "4d", 0, 0.5, 0.25], ["Hg", "2a", 0, 0, 0], ["Si", "2b", 0, 0, 0.5], ["Te", "8i", 0.2295, 0.2295, 0.3646]], "relaxed_in": "r²SCAN+rVV10", "starting_structure": "a calculated one from the Materials Project"}, "values": {"host_band_gap_eV": 0.84, "stable_charges": null, "transition_levels": [{"charges": "0/-1", "above_valence_band_eV": null, "below_conduction_band_eV": null}]}, "ground_state": {"method": "r²SCAN+rVV10", "program": "our DFT code", "energy_above_hull_meV_per_atom": 0, "magnetic_order": "none"}, "notes_on_the_results": {"notes": ["VASP then relaxed the perfect cell and three of the defect's structures in HSE06, on the same lattice but without dispersion forces. The perfect cell's atoms moved by up to 0.03 Å, which gained 0.10 eV, and the defect's structures were given the same moves beforehand. The valence-band top is the perfect cell's highest level, moved by r²SCAN's step from its k-point to the true top. The gap of 0.84 eV is HSE06's by our DFT code on r²SCAN's structure, less the 0.01 eV by which relaxing narrowed it at the cell's k-point. These values leave out spin–orbit coupling, which narrows the ground state's gap by 0.16 eV.", "The study in r²SCAN has these doubts. At a charge of 0 the search missed a lower structure, that of the next charge, so its energy and levels aren't settled. That charge may be the lowest in mid-gap, so the energy there isn't settled. The hybrid started only from its structures, so a level beside a charge of 0 isn't settled here either.", "At a charge of 0 the relaxation missed a lower structure, that of the next charge, so its levels aren't settled.", "With r²SCAN+rVV10, VASP also relaxed the states that are stable or nearly so in a larger supercell, of 128 atoms whose images lie 17.0 Å apart, and corrected them likewise. That changed their energies by −0.01 eV at 0, +0.22 eV at −1 and +0.30 eV at −2. HSE06 wasn't run in that cell, and its energies at those charges are given the same changes. A still larger cell might move a level by up to as much again, either way.", "As the Fermi level rises through the gap, the defect's charge seems to go from 0 to −1. (0/−1) isn't settled, and came out 0.48 eV above the valence-band top and 0.35 eV below the conduction-band bottom. No positive state was found to be stable in the gap.", "Counting from the valence-band top, the study from r²SCAN+rVV10's energies, in HSE06's gap of 0.85 eV on r²SCAN's structure, has (0/−1) at 0.47 eV; (−1/−2) at 0.54 eV. Not all of that study's levels are settled.", "At a charge of 0, its nearest Si (at first 2.52 Å away) moves about 0.45 Å inwards, its 2 nearest Cu (at first 2.57 Å away) move about 0.55 Å outwards, and its nearest Hg (at first 2.82 Å away) moves about 0.5 Å outwards. At a charge of −1, with one unpaired electron and 38% of the atoms' spin on one Si and one Hg, one Hg atom nearby moves 2.9 Å, into the empty site, and then has 1 Si at 2.73 Å and 2 Cu at 2.75 Å.", "The defect's own relaxation in HSE06 gained 0.02 eV at 0, 0.04 eV at −1 and 0.02 eV at −2.", "The following capture's numbers are only for information, and aren't settled, since its level isn't. At a charge of −1 the defect can capture a hole from the valence-band top, which frees 0.48 eV. Its luminescence isn't settled, since with the atoms held the charge of 0 came out below its relaxed state, so these numbers are only for information. The relaxation is −0.17 eV within the cell, and −0.15 eV with the correction for its size, which would put the emission's peak at 0.63 eV.", "At a charge of −1 it has in effect become Hg on Te's site beside a vacancy of Hg. No barrier to that change was calculated, so a plain vacancy may persist, with other levels. Only the nearest neighbours are listed, so longer bonds may be left out."]}, "run_times": {"this_property": ["Our DFT code, r²SCAN single point, 2 runs (8 atoms): 7 s (75 k-points) and 16 s (200 k-points) on 4 vCPUs (AMD EPYC).", "Our DFT code, r²SCAN single point with band energies, 4 runs (8 atoms, 5×5×5 k-mesh): from 11 s (bands at 3 k-points) to 19 s (bands at 70 k-points) on 4 vCPUs (AMD EPYC), summing to 55 s.", "Our DFT code, HSE06 single point with band energies (8 atoms, 75 k-points, bands at 2 k-points): 59 s on 16 vCPUs (AMD EPYC).", "Our DFT code, HSE06 single point (8 atoms, 75 k-points): 40 s on 16 vCPUs (AMD EPYC).", "Our DFT code, r²SCAN DFPT permittivity and Born charges with their ground state (8 atoms, 75 k-points): 3.9 min on 16 vCPUs (AMD EPYC).", "Our DFT code, r²SCAN DFPT Γ-point phonons with their ground state (8 atoms, 75 k-points): 12 min on 16 vCPUs (AMD EPYC).", "pydefect, finite-size charge corrections, 16 runs: 2 to 4 s each on 4 vCPUs, summing to 42 s.", "Its runs, timed or not, include those on the perfect crystal, and the semilocal search for the defect's structures."]}}